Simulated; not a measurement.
{"formula": "Cs2RbUCl6", "space_group": "Pmmn", "property": "electric field gradients and quadrupole couplings", "method": {"name": "r²SCAN+U (U = 1 eV on uranium)", "program": "dft", "known_error": "In our tests on 74 crystals, none a known magnet or with a U, 83 quadrupole couplings lay typically 10% from the measured ones, but small ones can be far off, and in four salts with nearly degenerate d orbitals Fe's Mössbauer splittings were mostly 1.6 to 3 times too large."}, "notes": ["The gradients are for atoms at rest. Vzz is the tensor's principal value of largest size. A coupling is the size of eQVzz/h, for the isotope's tabulated quadrupole moment Q (Stone, IAEA, INDC(NDS)-0833, 2021). A site's number counts its element's sites in the structure's order.", "Spin–orbit coupling is left out, which can move the gradients at and beside U. In our tests it moved some heavy elements' by next to nothing, and Bi's in Bi₂Se₃ by over half.", "The gradients are those of the magnetic state, whose order, uneven filling of the orbitals or slight distortion can give a site a gradient or an asymmetry that the structure's symmetry forbids. Where it makes a site's atoms differ, the largest is given. An NQR line leaves out the hyperfine field of that order, which would split it.", "The remaining notes are on the crystal's structure and ground state.", "The ground state's moments on uranium are the spins alone, without the orbital moments that spin–orbit coupling brings. The real moments on uranium, and their order, may be quite different, or they may vanish.", "In our tests on UO₂, CeO₂ and CeF₃, the gap in r²SCAN+U was about 1 to 3 eV too narrow (against the measured gaps in Chen and Kaltsoyannis, J. Phys. Chem. C 126, 11426, 2022; Lukens et al., Chemical Science, 2023; and Itoh et al., Journal of Luminescence, 2009).", "With spin–orbit coupling a gap in r²SCAN+U is usually too narrow, so it needn't be nearer the real one than the gap without.", "r²SCAN+U can choose the wrong magnetic order, or give one to a crystal that really has none."], "caution": "Some of these results are doubtful; see the notes after them.", "structure": {"origin_choice": 2, "cell": {"a": 7.889, "b": 11.644, "c": 8.949}, "sites": [["Cs", "4e", 0.25, 0.0368, 0.1834], ["Rb", "2a", 0.25, 0.25, 0.6987], ["U", "2b", 0.25, 0.75, 0.7931], ["Cl", "4e", 0.25, 0.513, 0.7989], ["Cl", "4f", 0.0146, 0.25, 0.4062], ["Cl", "4f", 0.5099, 0.25, 0.9797]], "relaxed_in": "r²SCAN+U (U = 1 eV on uranium)", "starting_structure": "a calculated one from the Alexandria database"}, "values": {"sites": {"Cs": {"Vzz_1e21_V_per_m2": -3.34, "asymmetry": 0.65, "isotope": "133Cs", "quadrupole_coupling_size_MHz": 0.277, "highest_NQR_line_MHz": 0.057}, "Rb": {"Vzz_1e21_V_per_m2": -2.69, "asymmetry": 0.87, "isotope": "87Rb", "quadrupole_coupling_size_MHz": 8.68, "highest_NQR_line_MHz": 4.86}, "U": {"Vzz_1e21_V_per_m2": null}, "Cl1": {"Vzz_1e21_V_per_m2": 1.93, "asymmetry": 0.59, "Vzz_axis": "towards a neighbouring U", "isotope": "35Cl", "quadrupole_coupling_size_MHz": 3.82, "highest_NQR_line_MHz": 2.01}, "Cl2": {"Vzz_1e21_V_per_m2": 2.04, "asymmetry": 0.09, "Vzz_axis": "towards a neighbouring U", "isotope": "35Cl", "quadrupole_coupling_size_MHz": 4.03, "highest_NQR_line_MHz": 2.02}, "Cl3": {"Vzz_1e21_V_per_m2": 2.04, "asymmetry": 0.22, "Vzz_axis": "towards a neighbouring U", "isotope": "35Cl", "quadrupole_coupling_size_MHz": 4.02, "highest_NQR_line_MHz": 2.03}}}, "ground_state": {"method": "r²SCAN+U", "program": "dft", "energy_above_hull_meV_per_atom": 29, "magnetic_order": "ferromagnetic", "kind_of_order_is_decided_in_this_method": false}, "notes_on_the_results": {"notes": ["In 10²¹ V/m², Vzz comes out as −3.94 (asymmetry 0.97) at U. That isn't given as a value, since the f shell may be partly filled, and this calculation can't be relied on for which of its orbitals are filled.", "By Löwdin's projections, Cl1's p orbital along the axis of Vzz holds 1.80 electrons, and the two across it 1.86 each on average; Cl2's p orbital along the axis of Vzz holds 1.81 electrons, and the two across it 1.87 each on average; Cl3's p orbital along the axis of Vzz holds 1.81 electrons, and the two across it 1.86 each on average. These counts move charge from anions to cations, so they compare only between sites with like neighbours, and to about 0.03 electron. In our tests an imbalance of under 0.2 electron followed the gradient poorly.", "Where the asymmetry is near 1, Vzz's sign and axis say little.", "The remaining notes are on the crystal's structure and ground state.", "The magnetic order is undecided, since the lowest states are too close to rank with confidence. The spins lie 7.9 Å or more apart and hardly couple, so they would be paramagnetic at all but the lowest temperatures.", "The electrons with a U may settle in several states, and this is the lowest that a search found in this cell."]}, "run_times": {"this_property": ["r²SCAN+U single point with electric field gradients (20 atoms, 72 k-points, spin-polarised): 80 s on 16 vCPUs (Intel Xeon).", "r²SCAN+U single point (20 atoms, 72 k-points, spin-polarised): 92 s on 16 vCPUs (Intel Xeon).", "Together these used 46 vCPU-minutes."]}}